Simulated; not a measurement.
{"formula": "Pd9Ga2Sb", "space_group": "P4/mmm", "property": "plasma frequency and Fermi velocity", "method": {"name": "r²SCAN", "program": "The DFT code and BoltzTraP2 26.3.1", "known_error": "In our tests on 28 metals, its plasma frequencies missed the measured ones by 13% in the median and were mostly too high, most of all in the magnets Fe and FeSn, at 1.7 and 2.6 times the measured."}, "notes": ["BoltzTraP2 interpolated the bands from 4908 irreducible k-points. The sums over the Fermi surface are at 300 K, without spin–orbit coupling. The plasma frequency is Drude's, unscreened. All electrons are taken to have one mean free path λ, which isn't calculated. Correlations that make electrons heavier are left out."], "structure": {"cell": {"a": 3.94, "c": 11.726}, "sites": [["Pd", "1a", 0, 0, 0], ["Pd", "2e", 0, 0.5, 0.5], ["Pd", "2g", 0, 0, 0.3364], ["Pd", "4i", 0, 0.5, 0.1738], ["Ga", "2h", 0.5, 0.5, 0.3411], ["Sb", "1c", 0.5, 0.5, 0]], "relaxed_in": "r²SCAN", "starting_structure": "a calculated one from the Alexandria database"}, "values": {"plasma_frequency_eV": 3.31, "rms_fermi_velocity_1e5_m_per_s": 3.03, "resistivity_times_mean_free_path_1e-16_ohm_m2": 15.7, "lowest_plasma_frequency_eV": 3.17, "highest_plasma_frequency_eV": 3.37, "resistivity_times_mean_free_path_along_best_axis_1e-16_ohm_m2": 15.7, "resistivity_times_mean_free_path_along_worst_axis_1e-16_ohm_m2": 15.8}, "ground_state": {"method": "r²SCAN", "program": "dft", "energy_above_hull_meV_per_atom": 43, "magnetic_order": "none"}, "notes_on_the_results": {"notes": ["The plasma frequency is 3.37 eV in the ab plane and 3.17 along c, with a root mean square of 3.31. On their own k-mesh, these sums have 0.69 states per eV and atom at the Fermi level.", "The resistivity times λ is 15.7 × 10⁻¹⁶ Ω m² in the ab plane and 15.8 along c, with a harmonic mean of 15.7."]}, "run_times": {"this_property": ["r²SCAN single point with band energies (12 atoms, 256 k-points, bands at 56 k-points): 33 s on 4 vCPUs (Intel Xeon).", "r²SCAN single point with band energies, 17 runs (12 atoms, 256 k-points): from 10 s (bands at 126 k-points) to 51 s (bands at 818 k-points) on 16 vCPUs (Intel Xeon), summing to 9.2 min.", "BoltzTraP2, band interpolation and Boltzmann transport, 5 runs (12 atoms, 10 bands): from 4 s (56 irreducible k-points) to 28 s (1,800 irreducible k-points) on 4 vCPUs (AMD EPYC), summing to 48 s.", "BoltzTraP2, band interpolation and Boltzmann transport (12 atoms, 10 bands, 4,908 irreducible k-points): 2.1 min on 32 vCPUs (AMD EPYC).", "Together these used 3.7 vCPU-hours."]}}